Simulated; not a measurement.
{"formula": "Nb14MoAl", "space_group": "P4/mmm", "property": "orbital make-up of the electronic states", "method": {"name": "r²SCAN, with Löwdin's projections of the states", "program": "our DFT code", "known_error": "In our tests on 61 crystals, our DFT code and VASP agreed within 0.05 eV on a centre and 1 point on a share nine times in ten, but another choice of orbitals often changes a share by 10 to 60% of itself, and typically moves a centre by 0.1 eV, or by 0.3 for an early metal's d and 0.7 for a metal's p."}, "notes": ["Our DFT code projects the states on free atoms' orbitals, made orthogonal by Löwdin's method, and our own script averages over energy, so counts and shares are approximate.", "A shell's centre is the mean energy of the middle 80% of its filled states, over all its element's atoms, and its marks are the means around their 10% and 90% points. Its count includes its share of the bonds, so a formally empty shell has one too.", "Energies are from the Fermi level, and states are counted down to −17 eV. A shell may have gaps between its marks, so its centre is a mean and needn't be a level. Weight in a distant band can pull a mark far out, and the centre too.", "Densities of states are of both spins, and are converged to about 5%, except beside narrow peaks and in dips. Those at the Fermi level are averaged over about 0.1 eV, so beside a steep edge they take in its tail.", "The rest of the states lies in shells that aren't named, such as most elements' outer s, or in no orbital, as between the atoms. Most metals' empty p shells aren't projected on, so their neighbours' counts and shares take in part of that weight."], "structure": {"cell": {"a": 6.567, "c": 6.581}, "sites": [["Nb", "1a", 0, 0, 0], ["Nb", "1c", 0.5, 0.5, 0], ["Nb", "2e", 0, 0.5, 0.5], ["Nb", "2f", 0, 0.5, 0], ["Nb", "8r", 0.2457, 0.2457, 0.2517], ["Mo", "1b", 0, 0, 0.5], ["Al", "1d", 0.5, 0.5, 0.5]], "relaxed_in": "r²SCAN", "starting_structure": "a calculated one from the Alexandria database"}, "values": {"filled_shells": {"Nb 4d": {"electrons_per_atom": 4.2, "centre_eV": -1.77, "lower_mark_eV": -3.4, "upper_mark_eV": -0.4}, "Mo 4d": {"electrons_per_atom": 5.2, "centre_eV": -2.0, "lower_mark_eV": -3.4, "upper_mark_eV": -0.6}, "Al 3p": {"electrons_per_atom": 2.2, "centre_eV": -2.62, "lower_mark_eV": -4.3, "upper_mark_eV": -0.7}}, "states_at_the_fermi_level_per_eV_per_atom": 1.11, "mean_states_per_eV_per_atom_in_ranges_from_the_fermi_level": {"−1.5 to 0 eV": 1.3, "−0.3 to 0 eV": 1.3, "0 to 0.3 eV": 0.95, "0 to 1.5 eV": 0.67}, "shares_at_the_fermi_level_percent": {"Nb 4d": 80, "Mo 4d": 4, "Al 3p": 2, "the rest": 14}, "states_at_the_fermi_level_per_eV_per_atom_of_its_element": {"Nb 4d": 1.01, "Mo 4d": 0.77, "Al 3p": 0.31}}, "ground_state": {"method": "r²SCAN", "program": "our DFT code", "energy_above_hull_meV_per_atom": 33, "magnetic_order": "none"}, "notes_on_the_results": {"notes": ["Within 1.5 eV of the Fermi level the density of states, per eV and atom and averaged over about 0.1 eV, is highest (1.57) at −1.40 eV. It stays above half of that from −2.08 to +0.53 eV, which reaches beyond those 1.5 eV. Within 1.5 eV of the Fermi level it is lowest (0.36) at +1.10 eV."]}, "run_times": {"this_property": ["Our DFT code, r²SCAN single point with density of states (16 atoms, 6×6×6 k-mesh, 10×10×10 k-mesh for the density of states): 24 s on 16 vCPUs (AMD EPYC)."]}}